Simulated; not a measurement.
{"formula": "Sc3Rh4As4", "space_group": "Immm", "property": "orbital make-up of the electronic states", "method": {"name": "r²SCAN, with Löwdin's projections of the states", "program": "our DFT code", "known_error": "In our tests on 61 crystals, our DFT code and VASP agreed within 0.05 eV on a centre and 1 point on a share nine times in ten, but another choice of orbitals often changes a share by 10 to 60% of itself, and typically moves a centre by 0.1 eV, or by 0.3 for an early metal's d and 0.7 for a metal's p."}, "notes": ["Our DFT code projects the states on free atoms' orbitals, made orthogonal by Löwdin's method, and our own script averages over energy, so counts and shares are approximate.", "A shell's centre is the mean energy of the middle 80% of its filled states, over all its element's atoms, and its marks are the means around their 10% and 90% points. Its count includes its share of the bonds, so a formally empty shell has one too.", "Energies are from the Fermi level, and states are counted down to −12 eV, or −17 for Sc 3d, As 4s and As 4p. A shell may have gaps between its marks, so its centre is a mean and needn't be a level. Weight in a distant band can pull a mark far out, and the centre too.", "Densities of states are of both spins, and are converged to about 5%, except beside narrow peaks and in dips. Those at the Fermi level are averaged over about 0.1 eV, so beside a steep edge they take in its tail.", "The rest of the states lies in shells that aren't named, such as most elements' outer s, or in no orbital, as between the atoms. Most metals' empty p shells aren't projected on, so their neighbours' counts and shares take in part of that weight.", "The d shell of Sc is wide enough to take in part of the neighbours' states, so its weight in the filled states and at the Fermi level can be too high."], "structure": {"cell": {"a": 3.93, "b": 6.972, "c": 13.192}, "sites": [["Sc", "2a", 0, 0, 0], ["Sc", "4j", 0.5, 0, 0.3767], ["Rh", "8l", 0, 0.2953, 0.3242], ["As", "4h", 0, 0.2022, 0.5], ["As", "4i", 0, 0, 0.2184]], "relaxed_in": "r²SCAN", "starting_structure": "a calculated one from the Alexandria database"}, "values": {"filled_shells": {"Sc 3d": {"electrons_per_atom": 1.9, "centre_eV": -2.51, "lower_mark_eV": -7.4, "upper_mark_eV": -0.4}, "Rh 4d": {"electrons_per_atom": 8.3, "centre_eV": -2.99, "lower_mark_eV": -5.5, "upper_mark_eV": -1.0}, "As 4s": {"electrons_per_atom": 1.5, "centre_eV": -12.29, "lower_mark_eV": -13.1, "upper_mark_eV": -8.2}, "As 4p": {"electrons_per_atom": 3.7, "centre_eV": -4.55, "lower_mark_eV": -6.4, "upper_mark_eV": -1.3}}, "states_at_the_fermi_level_per_eV_per_atom": 0.39, "mean_states_per_eV_per_atom_in_ranges_from_the_fermi_level": {"−1.5 to 0 eV": 0.62, "−0.3 to 0 eV": 0.4, "0 to 0.3 eV": 0.36, "0 to 1.5 eV": 0.5}, "shares_at_the_fermi_level_percent": {"Rh 4d": 42, "Sc 3d": 32, "As 4p": 21, "As 4s": 1, "the rest": 5}, "states_at_the_fermi_level_per_eV_per_atom_of_its_element": {"Sc 3d": 0.46, "Rh 4d": 0.45, "As 4s": 0.006, "As 4p": 0.23}}, "ground_state": {"method": "r²SCAN", "program": "our DFT code", "energy_above_hull_meV_per_atom": 47, "magnetic_order": "none"}, "notes_on_the_results": {"notes": ["Within 1.5 eV of the Fermi level the density of states, per eV and atom and averaged over about 0.1 eV, is highest (1.01) at −1.45 eV. Within 1.5 eV of the Fermi level it is lowest (0.34) at +0.20 eV."]}, "run_times": {"this_property": ["Our DFT code, r²SCAN single point with density of states (11 atoms, 10×10×10 k-mesh, 17×17×17 k-mesh for the density of states): 76 s on 16 vCPUs (AMD EPYC)."]}}